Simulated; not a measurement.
{"formula": "Zr6RuIr5", "space_group": "P2/m", "property": "electric field gradients and quadrupole couplings", "method": {"name": "r²SCAN", "program": "dft", "known_error": "These runs use's own PAW data, which differ from the ground state's."}, "notes": ["The gradients are for atoms at rest. Vzz is the tensor's principal value of largest size. A coupling is the size of eQVzz/h, for the isotope's tabulated quadrupole moment Q (Stone, IAEA, INDC(NDS)-0833, 2021). A site's number counts its element's sites in the structure's order.", "Spin–orbit coupling is left out, which can move the gradients at and beside Ir. In our tests it moved some heavy elements' by next to nothing, and Bi's in Bi₂Se₃ by over half."], "caution": "Some of these results are doubtful; see the notes after them.", "values": {"sites": {"Zr1": {"Vzz_1e21_V_per_m2": -2.97, "asymmetry": 0.11, "isotope": "91Zr", "quadrupole_coupling_size_MHz": 12.6, "highest_NQR_line_MHz": 3.78}, "Zr2": {"Vzz_1e21_V_per_m2": -2.43, "asymmetry": 0.51, "isotope": "91Zr", "quadrupole_coupling_size_MHz": 10.3, "highest_NQR_line_MHz": 2.96}, "Ru": {"Vzz_1e21_V_per_m2": 4.9, "asymmetry": 0.67, "isotope": "101Ru", "quadrupole_coupling_size_MHz": 54.5, "highest_NQR_line_MHz": 15.2}, "Ir1": {"Vzz_1e21_V_per_m2": -13.9, "asymmetry": 0.81, "Vzz_axis": "along b (towards a neighbouring Ru)", "isotope": "191Ir", "quadrupole_coupling_size_MHz": 274, "highest_NQR_line_MHz": 152}, "Ir2": {"Vzz_1e21_V_per_m2": -16.5, "asymmetry": 0.02, "Vzz_axis": "at 62° to its shortest bond (to Zr)", "isotope": "191Ir", "quadrupole_coupling_size_MHz": 326, "highest_NQR_line_MHz": 163}, "Ir3": {"Vzz_1e21_V_per_m2": -12.4, "asymmetry": 0.27, "Vzz_axis": "at 60° to its shortest bond (to Zr)", "isotope": "191Ir", "quadrupole_coupling_size_MHz": 244, "highest_NQR_line_MHz": 123}}}, "structure": {"cell": {"a": 4.775, "b": 6.259, "c": 7.389, "beta": 105.58}, "sites": [["Zr", "2i", 0, 0.2501, 0], ["Zr", "4o", 0.3592, 0.2499, 0.6613], ["Ru", "1d", 0.5, 0, 0], ["Ir", "1e", 0.5, 0.5, 0], ["Ir", "2m", 0.1147, 0, 0.3163], ["Ir", "2n", 0.1113, 0.5, 0.3174]], "relaxed_in": "r²SCAN", "starting_structure": "a calculated one from the Alexandria database"}, "ground_state": {"method": "r²SCAN", "program": "dft", "energy_above_hull_meV_per_atom": 79, "magnetic_order": "none"}, "notes_on_the_results": {"notes": ["At Ir1, a coarser mesh of k-points changes the gradient by 7%.", "At Ir3, a coarser mesh of k-points changes the gradient by 6%.", "By Löwdin's projections in the DFT code, Ir1's d orbitals hold 7.99 electrons, and dxy + dx²−y² − (dxz + dyz)/2 − dz² is +0.02, with z along the axis of Vzz; Ir2's d orbitals hold 8.00 electrons, and dxy + dx²−y² − (dxz + dyz)/2 − dz² is −0.08, with z along the axis of Vzz; Ir3's d orbitals hold 8.02 electrons, and dxy + dx²−y² − (dxz + dyz)/2 − dz² is −0.06, with z along the axis of Vzz. These counts move charge from anions to cations, so they compare only between sites with like neighbours, and to about 0.03 electron. A positive imbalance makes Vzz more positive, but uneven p orbitals, which aren't counted, often outweigh it.", "The gradient at Ir1, Ir2 and Ir3 is less sure than the known error says.", "At Zr1, Zr2 and Ru, a coarser mesh of k-points may change the gradient by up to a quarter, or by 0.04 × 10²¹ V/m² where it is small.", "Where the asymmetry is near 1, Vzz's sign and axis say little."]}, "run_times": {"this_property": ["r²SCAN single point with electric field gradients (12 atoms, 910 k-points): 43 s on 16 vCPUs (Intel Xeon).", "r²SCAN single point with electric field gradients on a coarser k-mesh as a check (12 atoms, 420 k-points): 50 s on 4 vCPUs (Intel Xeon).", "r²SCAN single point (12 atoms, 420 k-points): 14 s on 16 vCPUs (AMD EPYC).", "Together these used 19 vCPU-minutes."]}}